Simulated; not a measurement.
{"film": "amorphous InGaZnO₄", "defect": "an oxygen vacancy", "method": "Plane-wave PAW DFT in VASP 6.6.1, with the potentials In_d, Ga_d_GW, Zn, O and H, at 450 eV, in a periodic amorphous cell of about 72 metal atoms, made self-consistent at the one k-point (¼, ¼, ¼). Each run begins with a rough one in PBEsol, which in a charged cell gives a BRMIX warning, as it starts from neutral atoms. Every run is a single point at a structure that r²SCAN relaxed in our DFT code, in a cell that a learned potential had quenched. A defect's structure is a minimum from a search about one site. It needn't be the lowest there, nor its charge the stable one. The cell has one defect for about 100 O, and a uniform background cancels any charge. Its O are matched to the perfect film's by the least movement, which also names any vacant site, and a distance from the defect is from the nearest of that site and its H. r²SCAN and LAK are meta-GGAs, and HSE06 is a screened hybrid. A hyperfine coupling, as ESR or ENDOR sees it, is between the cell's one unpaired electron and a nucleus, with the atoms at rest, scalar relativity and no spin–orbit coupling. It has an isotropic (Fermi contact) part and a dipolar one, and its principal values include both. The core's polarisation is included for O, and left out for the metals. The nuclear g-factors are 5.586 for ¹H, −0.758 for ¹⁷O, 1.231 for ¹¹⁵In, 1.344 for ⁶⁹Ga and 0.350 for ⁶⁷Zn, from PySCF's table. An atom's spin is that within its own sphere, so the atoms' spins add up to less than one, and H's small sphere holds only about 37% of a neutral H atom's. The spread is the share of the atoms over which the spin lies, by the participation ratio of their spins' sizes. The pattern's standard deviation is that in field of all the ESR lines together, resolved splittings included, from the couplings of all the cell's In, Ga and H, taken as those isotopes, over all directions, at a g of 2 and in a much greater field. It isn't one line's width, and where one nucleus gives most of it, ESR may see separate lines. In, Ga and Zn count as bonded to O within 2.65, 2.35 and 2.5 Å, and to H within 2.45, 2.2 and 2.25, and H to O within 1.3.", "film's_making": "The film is modelled by 8 cubic, periodic and stoichiometric cells of 168 atoms, with no surface and no hydrogen of their own. A learned potential cooled each from a melt, at 10 K/ps from 1,900 to 700 K, at no pressure. r²SCAN relaxed the cells to zero pressure, though a cube keeps a shear stress of about 1 GPa, and aged them: it put a vacancy (neutral, and +2) or a proton at each O, or a hydride beside each metal atom, relaxed, undid that and relaxed again, and kept any form that was over 0.04 eV lower with no O–O or metal–metal bond. A wider search can still find lower ones. A sputtered or ALD film isn't made so, and its structure may differ.", "known_errors": "Such a form is almost never the stable one, and many sites have none. Of about 2,100, 99% lay over the mean of the two neighbouring charges in HSE06, and a neutral H atom by 1.7 to 3.2 eV. In eight small radicals in r²SCAN, each element's largest principal values were on average within 3% of those of PySCF with all electrons. In another, whose spin lies in a p orbital of O, r²SCAN's isotropic part there was 50% too large, and HSE06's 4%. At a Zn with spin in its d shell, the core's term that is left out can exceed the isotropic coupling. In six defects' cells in r²SCAN, four k-points moved the largest isotropic coupling by at most 3%, though in three the gap closed, so a larger cell, which wasn't tried, might not hold the electron so. LAK's and HSE06's values are at r²SCAN's structure, and would differ at their own. No second code has repeated a film.", "lab_check": "Against the largest principal values at ten nuclei, of interstitial Zn in ZnSe, H in CaF₂, muonium in MgO and the radicals ZnH, GaO and InO, HSE06's median miss was 5%, with eight within 30%, which passes our bars of 15% and three quarters. r²SCAN's was 5%, and LAK's 6%. But the only Ga and In among them, in GaO and InO, were 46 and 68% too small in HSE06, 30 and 44% in r²SCAN, and 10 and 12% in LAK. We found no measured coupling of a vacancy, or in a film.", "series": "Hyperfine couplings: oxygen vacancies in amorphous InGaZnO₄", "cell": {"name": "cell 8, site 111", "atoms_with_no_defect": "In24 Ga24 Zn24 O96", "side_Å": 12.92, "film's_density_g/cm³": 5.84}, "charge": "+1", "metals_about_the_vacant_site_in_the_perfect_film": "In2Zn2", "atoms_within_4_Å_of_the_defect_or_described_below,_by_their_numbers_in_this_cell,_xyz_in_Å": "the vacant site: 0.00 0.00 0.00; Zn 51: 1.84 -0.45 -0.09; In 5: 0.25 2.09 0.36; O 157: -0.70 -2.01 0.73; In 19: -1.97 -0.45 1.30; O 79: -1.58 1.59 1.43; O 110: -1.36 2.06 -1.26; Ga 32: 0.42 -2.03 2.19; O 135: 2.10 -1.42 1.66; O 78: -0.40 -0.59 3.01; O 130: 2.21 -1.54 -1.67; O 158: 3.19 0.86 -0.40; O 115: -0.17 -0.26 -3.33; O 151: 1.52 2.17 2.18; Zn 55: 1.03 0.66 3.22; In 12: 0.00 2.06 -2.88; Zn 64: -1.39 -3.23 -0.60; Zn 48: 1.78 -0.33 -3.14; O 91: 1.35 3.32 -0.91; O 82: -3.64 -0.94 0.19; O 152: 2.12 1.60 -2.99; In 17: -2.76 2.91 0.35; In 10: 1.69 4.97 0.43", "about_this_form": ["In r²SCAN this form's highest filled level lies over the conduction edge or within 0.6 eV of it, so in a larger cell the band may take its electrons."], "electrons": "one more than O²⁻, OH⁻, H⁻ and H₂ need", "energy_over_the_mean_of_the_two_neighbouring_charges'_forms_in_HSE06_in_dft,_which_is_positive_if_this_form_is_never_the_stable_one_eV": 0.08, "spin's_spread": {"r²SCAN": 0.067, "LAK": 0.06, "HSE06": 0.052}, "atom_with_the_most_spin_in_its_sphere": {"r²SCAN": "In 5", "LAK": "In 5", "HSE06": "In 5"}, "nuclei,_which_are_any_H_and_the_atoms_with_the_most_spin_or_contact_density": [{"nucleus": "¹¹⁵In of atom 5", "neighbours": "O at 2.08, 2.18, 2.23, 2.28 and 2.33 Å; nearest metal Zn at 3.03 Å", "from_the_defect_Å": 2.13, "in_the_perfect_film": "O at 2.11, 2.15, 2.17, 2.22, 2.27 and 2.29 Å; nearest metal In at 3.06 Å", "moved_from_there_Å": 0.21, "spin_in_s,_p_and_d": {"r²SCAN": "0.059 0.053 0.011", "LAK": "0.063 0.060 0.010", "HSE06": "0.075 0.057 0.012"}, "isotropic_coupling_MHz": {"r²SCAN": 1790, "LAK": 1799, "HSE06": 2066}, "principal_values_MHz": {"r²SCAN": [1726, 1730, 1913], "LAK": [1729, 1731, 1937], "HSE06": [1995, 1997, 2207]}}, {"nucleus": "⁶⁷Zn of atom 51", "neighbours": "O at 1.90, 1.96 and 2.02 Å; nearest metal In at 3.03 Å", "from_the_defect_Å": 1.89, "in_the_perfect_film": "O at 1.90, 1.96, 1.99 and 2.01 Å; nearest metal Zn at 3.03 Å", "moved_from_there_Å": 0.12, "spin_in_s,_p_and_d": {"r²SCAN": "0.044 0.040 0.007", "LAK": "0.045 0.043 0.007", "HSE06": "0.045 0.042 0.007"}, "isotropic_coupling_MHz": {"r²SCAN": 198, "LAK": 195, "HSE06": 197}, "principal_values_MHz": {"r²SCAN": [190, 191, 214], "LAK": [185, 187, 212], "HSE06": [188, 189, 213]}}, {"nucleus": "¹⁷O of atom 158", "neighbours_(and_how_many_O_each_metal_has)": "Zn at 1.87 Å (4 O), Zn at 1.90 Å (3 O), In at 2.04 Å (6 O)", "from_the_defect_Å": 3.32, "in_the_perfect_film": "Zn at 1.87 Å (4 O), Zn at 1.90 Å (4 O), In at 2.06 Å (6 O)", "moved_from_there_Å": 0.08, "spin_in_s,_p_and_d": {"r²SCAN": "0.006 0.040 0.000", "LAK": "0.006 0.042 0.000", "HSE06": "0.006 0.038 0.000"}, "isotropic_coupling_MHz": {"r²SCAN": -51.4, "LAK": -53.2, "HSE06": -52.0}, "principal_values_MHz": {"r²SCAN": [-43.5, -43.7, -67.0], "LAK": [-45.3, -45.5, -68.7], "HSE06": [-44.1, -44.3, -67.6]}}, {"nucleus": "¹⁷O of atom 79", "neighbours_(and_how_many_O_each_metal_has)": "In at 2.08 Å (5 O), In at 2.08 Å (5 O), In at 2.18 Å (5 O)", "from_the_defect_Å": 2.66, "in_the_perfect_film": "In at 2.07 Å (5 O), In at 2.14 Å (6 O), In at 2.17 Å (6 O)", "moved_from_there_Å": 0.21, "spin_in_s,_p_and_d": {"r²SCAN": "0.005 0.038 0.000", "LAK": "0.005 0.041 0.000", "HSE06": "0.006 0.040 0.000"}, "isotropic_coupling_MHz": {"r²SCAN": -44.2, "LAK": -43.4, "HSE06": -48.1}, "principal_values_MHz": {"r²SCAN": [-36.4, -36.6, -59.4], "LAK": [-35.8, -36.1, -58.4], "HSE06": [-39.7, -39.9, -64.8]}}, {"nucleus": "¹¹⁵In of atom 17", "neighbours": "O at 2.07, 2.08, 2.16, 2.21 and 2.29 Å; nearest metal Zn at 3.01 Å", "from_the_defect_Å": 4.02, "in_the_perfect_film": "O at 2.07, 2.07, 2.15, 2.18 and 2.25 Å; nearest metal Zn at 3.00 Å", "moved_from_there_Å": 0.18, "spin_in_s,_p_and_d": {"r²SCAN": "0.005 0.000 0.000", "LAK": "0.004 0.000 0.000", "HSE06": "0.005 0.000 0.000"}, "isotropic_coupling_MHz": {"r²SCAN": 155, "LAK": 117, "HSE06": 141}, "principal_values_MHz": {"r²SCAN": [154, 155, 157], "LAK": [116, 116, 118], "HSE06": [140, 141, 143]}}, {"nucleus": "¹¹⁵In of atom 10", "neighbours": "O at 2.15, 2.16, 2.20, 2.21, 2.26 and 2.35 Å; nearest metal Zn at 3.16 Å", "from_the_defect_Å": 5.27, "in_the_perfect_film": "O at 2.13, 2.15, 2.17, 2.22, 2.30 and 2.40 Å; nearest metal Zn at 3.12 Å", "moved_from_there_Å": 0.11, "spin_in_s,_p_and_d": {"r²SCAN": "0.003 0.000 0.000", "LAK": "0.002 0.000 0.000", "HSE06": "0.003 0.000 0.000"}, "isotropic_coupling_MHz": {"r²SCAN": 91.1, "LAK": 68.7, "HSE06": 77.2}, "principal_values_MHz": {"r²SCAN": [90.3, 90.5, 92.5], "LAK": [67.9, 68.1, 70.1], "HSE06": [76.4, 76.5, 78.7]}}], "ESR_pattern's_standard_deviation_mT": {"whole": {"r²SCAN": 185.5, "LAK": 185.7, "HSE06": 213.3}, "without_the_nucleus_that_adds_most": {"r²SCAN": 24.2, "LAK": 17.6, "HSE06": 20.7}}, "run_times": ["r²SCAN single point with spin, and hyperfine couplings, in VASP (167 atoms): 2,001 s on 16 vCPUs (Intel Xeon).", "LAK single point with spin, and hyperfine couplings, in VASP (167 atoms): 2,467 s on 16 vCPUs (AMD EPYC).", "HSE06 single point with spin, and hyperfine couplings, in VASP (167 atoms): 4,363 s on 32 vCPUs (AMD EPYC)."]}